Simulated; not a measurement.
{"material": "amorphous SiO₂/largely crystalline HfO₂ with an oxide layer of Tm", "family": "dipole layers between amorphous silica and largely crystalline hafnia", "design": {"dopant": "Tm", "codopant": null, "share": 50}, "added_cations_1e14_per_cm2": {"Tm": 7.26}, "method": "Learned potentials made this structure. NEP89 quenched the two films, and PET-MAD relaxed them, and then, with every mass set to 25 u, melted the middle of the stack at 5000 K, held it at 3200 K for 4.5 ps, cooled it to 1400 K in 9 ps and then to 100 K, and relaxed it. r²SCAN in our DFT code at 500 eV (PAW, Γ point, dipole correction) then relaxed it for up to 12 steps, towards 0.12 eV/Å. Atoms tagged 0 stayed where the potentials put them, and those tagged 2 moved as one body. The undoped stacks' and crystalline oxides' values were calculated beforehand in our DFT code, with the same PAW files. A threshold shift is the vacuum step of a blank, which is the same stack with a layer of HfO₂, less this stack's. The learned potential is poor for open 4f shells, so it melted Lu in place of Tm, and only the DFT relaxation tells the two apart. There Tm is trivalent, with its 4f electrons held in the core, so their levels are left out of the gap.", "check_against_measurements": "This method missed its check: for six elements, differences between mean shifts were 0.32 V off, where 0.25 was allowed and predicting no change gives 0.44. That supports a large change's direction, and not its size. The other quantities are unchecked. No measured shift was compared for Tm.", "limits": "There is no silicon channel, gate metal or fixed charge, and the layer was put at the interface by hand. The potentials have no explicit long-range electrostatics. PET-MAD's energies favour large dipoles more than r²SCAN's do, so it probably exaggerates differences between layers. The slab's free faces can set its gap. The melt's height is fixed by an assumed volume for each oxide, which the added thickness mostly repeats.", "note": "This is one small glass. Its step scatters from glass to glass by 0.6 to 1.2 V, depending on the layer, so only the mean of many is a prediction. A state's shares are as our DFT code divides it among the atoms, and another division would give other shares.", "caution": "Some of these results are doubtful; see the notes after them.", "zero_of_the_shifts": "The blank only adds HfO₂ to HfO₂, which should shift nothing, yet its vacuum step lies 0.26 ± 0.05 V from that of the stack with no layer, for an unknown cause. So the zero of these shifts is unsure by about that much, and those from the blank were mostly more negative than the measured ones.", "threshold_shift_of_all_cells_V": {"mean": -0.266, "standard_error": 0.083, "cells": 126, "mean_from_the_stack_with_no_layer": -0.01}, "r2SCAN": {"vacuum_step_hafnia_less_silica_eV": -0.825, "slab_gap_eV": 4.187, "highest_filled_state_shares": {"Si": 0.0, "O": 0.93, "Hf": 0.03, "Tm": 0.04}, "lowest_empty_state_shares": {"Si": 0.01, "O": 0.44, "Hf": 0.53, "Tm": 0.02}, "threshold_shift_V": -0.719, "largest_force_left_eV_per_angstrom": 0.086, "dopants": {"Tm": {"effective_coordination_number": 5.07, "oxygen_bond_angstrom": 2.207, "share_of_its_oxygens_on_Si": 0.46, "share_of_its_oxygens_on_Hf": 0.54}}, "Si_O_Si_bridges": 39, "oxygens_on_one_Si": 18, "O_O_bonds": 0}, "structure_from_the_learned_potentials": {"cell_angstrom": [10.5, 10.5, 29.0], "elements": "Si O Si Si Si O O O O Si O O Si O O O O O Si O O Si O O Si Si O Si O Si O O O O Si O O Si O Si O O O Si Si O Si Si Si O Si O O O Si O O O O O O O O Si O O O O O Si O O Hf O Hf O O O O O O Hf O O O Hf Hf O Hf O O Hf Hf Hf O O Hf O Hf O O Hf Hf Hf O Hf O O O Hf O O Hf Hf Hf O O O O O O Hf O O Hf O O O O O O O O O O Hf O O Hf Hf O O O O O Tm Tm O O Tm Tm O O O O Tm Tm O Tm O O Tm O O", "tags": "00001001110001000001110011011001110110111000011011000011100110111100100022121212221221212222211121112112212222112212212112211122222111111211111111111111111111111111", "positions_angstrom": [[8.664, 9.329, 6.192], [10.185, 8.838, 6.132], [7.684, 6.596, 6.046], [7.259, 2.282, 8.472], [6.472, 9.032, 11.031], [2.057, 10.131, 6.114], [5.978, 1.662, 7.678], [2.842, 5.727, 16.71], [0.899, 0.417, 14.736], [2.725, 2.331, 9.102], [9.453, 3.037, 5.199], [3.985, 9.291, 7.589], [4.941, 5.082, 6.219], [2.303, 9.68, 10.411], [10.035, 4.465, 7.448], [1.264, 8.725, 8.177], [8.048, 9.364, 7.713], [1.68, 3.224, 8.245], [7.469, 8.053, 8.512], [1.999, 8.604, 13.737], [3.321, 7.579, 9.418], [0.768, 9.656, 13.67], [6.226, 5.941, 5.702], [8.746, 0.332, 5.582], [5.253, 4.389, 9.175], [1.215, 4.406, 13.589], [8.416, 2.32, 7.356], [2.209, 0.435, 11.462], [4.086, 3.229, 9.494], [5.539, 1.998, 6.132], [4.389, 0.881, 5.862], [9.194, 6.038, 11.422], [0.864, 7.4, 10.508], [7.383, 10.177, 11.623], [3.386, 0.126, 6.903], [2.112, 1.775, 10.488], [0.476, 4.911, 9.857], [2.026, 5.938, 6.066], [0.812, 0.069, 12.265], [6.26, 8.071, 13.934], [6.746, 3.748, 8.935], [6.88, 1.986, 5.209], [7.811, 8.13, 5.444], [4.512, 8.522, 8.89], [0.859, 4.606, 8.362], [7.622, 1.46, 9.787], [7.633, 1.286, 11.404], [1.22, 8.806, 6.556], [0.24, 5.977, 11.059], [5.416, 5.148, 10.591], [9.922, 4.499, 5.819], [8.8, 5.603, 5.424], [1.813, 5.718, 7.667], [5.887, 7.891, 8.371], [7.821, 8.909, 18.048], [8.96, 1.799, 12.067], [6.021, 8.001, 12.243], [4.932, 5.23, 7.822], [3.539, 5.602, 5.6], [3.381, 0.722, 12.522], [9.835, 8.954, 13.875], [0.9, 5.006, 5.303], [5.171, 9.409, 10.15], [1.862, 8.328, 9.646], [7.558, 8.077, 10.151], [5.492, 7.066, 17.64], [4.967, 3.49, 5.908], [1.839, 7.519, 5.813], [2.874, 8.472, 16.415], [8.409, 1.913, 5.785], [7.998, 6.759, 7.66], [3.024, 1.074, 8.146], [6.202, 5.362, 22.275], [7.314, 3.612, 21.985], [9.654, 6.956, 19.632], [10.035, 0.11, 21.787], [7.54, 7.011, 13.95], [7.644, 1.863, 23.799], [3.862, 1.52, 19.11], [4.836, 1.86, 23.751], [10.034, 3.605, 21.783], [3.538, 0.109, 23.374], [2.556, 5.095, 14.286], [2.066, 0.109, 21.982], [7.316, 0.114, 21.986], [6.952, 5.581, 17.602], [0.95, 1.859, 22.264], [5.718, 5.408, 20.027], [0.952, 8.86, 22.267], [2.394, 8.86, 23.797], [2.393, 1.862, 23.79], [8.79, 3.61, 23.372], [0.952, 5.358, 22.265], [9.821, 3.554, 19.644], [5.708, 3.864, 17.884], [4.919, 7.682, 14.787], [6.203, 8.864, 22.273], [3.052, 3.96, 19.043], [4.842, 7.211, 19.577], [0.635, 3.671, 18.097], [4.786, 0.112, 21.791], [1.795, 5.439, 18.366], [9.161, 7.595, 15.233], [8.789, 0.112, 23.374], [7.646, 5.361, 23.801], [4.8, 8.984, 16.51], [10.088, 1.86, 23.744], [4.836, 5.361, 23.75], [2.064, 7.11, 21.983], [6.2, 1.863, 22.274], [5.948, 8.807, 20.242], [0.906, 1.983, 20.176], [3.538, 7.109, 23.375], [3.536, 3.61, 23.374], [10.19, 0.294, 19.681], [10.033, 7.108, 21.783], [4.836, 8.859, 23.747], [0.5, 6.916, 15.338], [2.393, 5.359, 23.796], [0.649, 8.849, 20.158], [6.133, 1.855, 20.16], [8.792, 7.11, 23.375], [7.646, 8.866, 23.801], [8.968, 1.83, 19.3], [2.093, 2.13, 18.294], [0.535, 5.395, 20.158], [4.785, 7.11, 21.79], [10.088, 5.358, 23.74], [4.785, 3.61, 21.792], [2.065, 3.611, 21.979], [10.088, 8.855, 23.743], [6.169, 4.981, 15.781], [6.447, 9.816, 17.86], [0.427, 7.051, 18.144], [4.02, 9.273, 18.568], [2.379, 7.066, 15.019], [8.612, 5.092, 19.136], [7.314, 7.113, 21.99], [5.278, 0.099, 19.549], [4.913, 3.435, 19.609], [1.129, 0.286, 18.202], [2.925, 6.901, 19.293], [2.795, 2.498, 16.479], [8.02, 2.295, 14.796], [1.604, 2.832, 13.417], [4.991, 3.444, 12.291], [4.217, 4.162, 16.021], [6.64, 4.538, 12.91], [8.474, 5.898, 16.279], [7.882, 4.464, 14.661], [7.171, 6.076, 11.664], [8.561, 8.84, 16.619], [4.595, 0.231, 15.617], [6.287, 1.839, 12.17], [1.123, 5.387, 12.276], [10.026, 1.987, 13.822], [1.916, 8.726, 18.375], [8.78, 9.464, 19.209], [2.912, 1.342, 14.593], [4.68, 2.769, 14.289], [7.805, 7.353, 18.622], [6.282, 1.131, 14.378], [10.172, 4.209, 14.167], [6.694, 9.514, 14.444]]}, "structure_after_r2SCAN": {"cell_angstrom": [10.5, 10.5, 29.0], "elements": "Si O Si Si Si O O O O Si O O Si O O O O O Si O O Si O O Si Si O Si O Si O O O O Si O O Si O Si O O O Si Si O Si Si Si O Si O O O Si O O O O O O O O Si O O O O O Si O O Hf O Hf O O O O O O Hf O O O Hf Hf O Hf O O Hf Hf Hf O O Hf O Hf O O Hf Hf Hf O Hf O O O Hf O O Hf Hf Hf O O O O O O Hf O O Hf O O O O O O O O O O Hf O O Hf Hf O O O O O Tm Tm O O Tm Tm O O O O Tm Tm O Tm O O Tm O O", "tags": "00001001110001000001110011011001110110111000011011000011100110111100100022121212221221212222211121112112212222112212212112211122222111111211111111111111111111111111", "positions_angstrom": [[8.664, 9.329, 6.192], [10.185, 8.838, 6.132], [7.684, 6.596, 6.046], [7.259, 2.282, 8.472], [6.448, 9.106, 11.004], [2.057, 10.131, 6.114], [5.978, 1.662, 7.678], [2.908, 6.023, 16.567], [0.904, 0.504, 14.651], [2.745, 2.348, 9.082], [9.453, 3.037, 5.199], [3.985, 9.291, 7.589], [4.941, 5.082, 6.219], [2.31, 9.726, 10.402], [10.035, 4.465, 7.448], [1.264, 8.725, 8.177], [8.048, 9.364, 7.713], [1.68, 3.224, 8.245], [7.469, 8.053, 8.512], [1.972, 8.732, 13.535], [3.322, 7.6, 9.445], [0.742, 9.778, 13.545], [6.226, 5.941, 5.702], [8.746, 0.332, 5.582], [5.263, 4.402, 9.167], [1.246, 4.523, 13.555], [8.416, 2.32, 7.356], [2.219, 0.502, 11.431], [4.108, 3.238, 9.469], [5.539, 1.998, 6.132], [4.389, 0.881, 5.862], [9.202, 6.093, 11.393], [0.843, 7.456, 10.482], [7.344, 10.228, 11.672], [3.386, 0.126, 6.903], [2.13, 1.833, 10.467], [0.476, 4.941, 9.85], [2.026, 5.938, 6.066], [0.778, 0.229, 12.175], [6.16, 8.088, 13.867], [6.753, 3.747, 8.948], [6.88, 1.986, 5.209], [7.811, 8.13, 5.444], [4.512, 8.522, 8.89], [0.859, 4.606, 8.362], [7.623, 1.429, 9.764], [7.622, 1.328, 11.388], [1.22, 8.806, 6.556], [0.246, 6.033, 11.027], [5.408, 5.208, 10.554], [9.922, 4.499, 5.819], [8.8, 5.603, 5.424], [1.813, 5.718, 7.667], [5.887, 7.891, 8.371], [7.866, 9.259, 17.806], [8.945, 1.872, 12.027], [5.932, 8.085, 12.186], [4.932, 5.23, 7.822], [3.539, 5.602, 5.6], [3.383, 0.777, 12.498], [9.79, 9.104, 13.711], [0.9, 5.006, 5.303], [5.178, 9.485, 10.09], [1.868, 8.372, 9.651], [7.554, 8.147, 10.149], [5.519, 7.415, 17.45], [4.967, 3.49, 5.908], [1.839, 7.519, 5.813], [2.875, 8.733, 16.205], [8.409, 1.913, 5.785], [7.998, 6.759, 7.66], [3.024, 1.074, 8.146], [6.189, 5.784, 22.075], [7.301, 4.034, 21.785], [9.684, 7.392, 19.436], [10.022, 0.532, 21.587], [7.51, 7.132, 13.833], [7.632, 2.285, 23.599], [3.858, 1.897, 18.939], [4.823, 2.282, 23.551], [10.021, 4.027, 21.583], [3.525, 0.531, 23.174], [2.602, 5.215, 14.214], [2.053, 0.531, 21.782], [7.303, 0.536, 21.785], [6.951, 5.896, 17.489], [0.938, 2.281, 22.064], [5.719, 5.815, 19.818], [0.939, 9.282, 22.066], [2.381, 9.282, 23.596], [2.38, 2.284, 23.59], [8.777, 4.032, 23.172], [0.939, 5.78, 22.065], [9.819, 3.957, 19.442], [5.696, 4.196, 17.748], [4.774, 7.677, 14.615], [6.19, 9.286, 22.073], [3.024, 4.336, 18.89], [4.842, 7.625, 19.39], [0.634, 4.072, 17.896], [4.773, 0.534, 21.591], [1.799, 5.828, 18.179], [9.195, 7.752, 15.11], [8.776, 0.534, 23.174], [7.634, 5.783, 23.601], [4.828, 9.188, 16.307], [10.075, 2.282, 23.543], [4.824, 5.783, 23.549], [2.051, 7.532, 21.783], [6.187, 2.285, 22.074], [5.956, 9.229, 20.04], [0.896, 2.393, 19.988], [3.526, 7.531, 23.175], [3.523, 4.032, 23.174], [10.185, 0.699, 19.477], [10.02, 7.53, 21.583], [4.823, 9.281, 23.546], [0.528, 7.077, 15.168], [2.38, 5.781, 23.595], [0.647, 9.24, 19.956], [6.134, 2.243, 19.962], [8.779, 7.532, 23.174], [7.633, 9.288, 23.6], [8.981, 2.231, 19.06], [2.089, 2.524, 18.142], [0.531, 5.813, 19.959], [4.772, 7.532, 21.59], [10.075, 5.78, 23.54], [4.772, 4.032, 21.591], [2.052, 4.033, 21.778], [10.075, 9.277, 23.542], [6.207, 5.229, 15.652], [6.499, 10.162, 17.613], [0.441, 7.451, 17.933], [4.06, 9.617, 18.347], [2.428, 7.26, 14.854], [8.595, 5.469, 18.974], [7.301, 7.535, 21.79], [5.321, 0.494, 19.285], [4.877, 3.809, 19.452], [1.133, 0.685, 18.025], [2.932, 7.297, 19.096], [2.785, 2.79, 16.323], [8.031, 2.405, 14.743], [1.623, 2.951, 13.364], [5.007, 3.552, 12.229], [4.234, 4.421, 15.858], [6.699, 4.596, 12.837], [8.501, 6.118, 16.176], [7.921, 4.582, 14.612], [7.183, 6.176, 11.63], [8.64, 9.126, 16.4], [4.589, 0.501, 15.558], [6.279, 1.914, 12.116], [1.152, 5.489, 12.239], [10.039, 2.082, 13.775], [1.936, 9.122, 18.152], [8.822, 9.839, 18.96], [2.908, 1.497, 14.54], [4.723, 2.903, 14.217], [7.825, 7.725, 18.428], [6.279, 1.262, 14.341], [10.202, 4.323, 14.134], [6.474, 9.509, 14.55]]}, "notes_on_the_results": {"known_limit": "Where our DFT code holds a lanthanide's 4f shell in the core, it uses pslibrary's PAW files with an added f projector. That projector was set by agreement with VASP, so a repeat in VASP isn't wholly independent. "}, "run_times": ["melt and quench of 2 cells with the learned potential PET-MAD, 64 runs (164 atoms): 2,026 to 4,630 s each on 4 vCPUs (AMD EPYC, Intel Xeon).", "r²SCAN relaxation in our DFT code, 127 runs (164 atoms): 117 to 1,345 s each on 16 vCPUs (AMD EPYC, Intel Xeon).", "HSE06 single point in our DFT code, 4 runs (164 atoms): 503 to 930 s each on 16 vCPUs (AMD EPYC, Intel Xeon)."]}